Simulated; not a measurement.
{"formula": "Sc2Zn15Ga2", "space_group": "R-3m", "property": "plasma frequency and Fermi velocity", "method": {"name": "r²SCAN", "program": "The DFT code and BoltzTraP2 26.3.1", "known_error": "In our tests on 28 metals, its plasma frequencies missed the measured ones by 13% in the median and were mostly too high, most of all in the magnets Fe and FeSn, at 1.7 and 2.6 times the measured."}, "notes": ["BoltzTraP2 interpolated the bands from 663 irreducible k-points. The sums over the Fermi surface are at 300 K, without spin–orbit coupling. The plasma frequency is Drude's, unscreened. All electrons are taken to have one mean free path λ, which isn't calculated. Correlations that make electrons heavier are left out."], "structure": {"cell": {"a": 8.845, "c": 12.741}, "sites": [["Sc", "6c", 0, 0, 0.3314], ["Zn", "9d", 0.5, 0, 0.5], ["Zn", "18f", 0.3165, 0, 0], ["Zn", "18h", 0.1606, 0.8394, 0.4911], ["Ga", "6c", 0, 0, 0.0992]], "relaxed_in": "r²SCAN", "starting_structure": "a calculated one from the Alexandria database"}, "values": {"plasma_frequency_eV": 4.31, "rms_fermi_velocity_1e5_m_per_s": 6.82, "resistivity_times_mean_free_path_1e-16_ohm_m2": 19.2, "lowest_plasma_frequency_eV": 4.03, "highest_plasma_frequency_eV": 4.82, "resistivity_times_mean_free_path_along_best_axis_1e-16_ohm_m2": 16.7, "resistivity_times_mean_free_path_along_worst_axis_1e-16_ohm_m2": 20.9}, "ground_state": {"method": "r²SCAN", "program": "dft", "energy_above_hull_meV_per_atom": 18, "magnetic_order": "none"}, "notes_on_the_results": {"notes": ["The plasma frequency is 4.03 eV in the ab plane and 4.82 along c, with a root mean square of 4.31. On their own k-mesh, these sums have 0.23 states per eV and atom at the Fermi level.", "The resistivity times λ is 20.9 × 10⁻¹⁶ Ω m² in the ab plane and 16.7 along c, with a harmonic mean of 19.2."]}, "run_times": {"this_property": ["r²SCAN single point with band energies, 7 runs (19 atoms, 175 k-points): from 7 s (bands at 44 k-points) to 1.7 min (bands at 663 k-points) on 16 vCPUs, summing to 5.0 min.", "BoltzTraP2, band interpolation and Boltzmann transport, 4 runs (19 atoms): from 5 s (4 bands, 44 irreducible k-points) to 9 s (6 bands, 266 irreducible k-points) on 4 vCPUs (Intel Xeon), summing to 29 s.", "Together these used 82 vCPU-minutes."]}}